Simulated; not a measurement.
{"formula": "HfRuPdGa", "space_group": "I-4m2", "property": "electric field gradients and quadrupole couplings", "method": {"name": "r²SCAN", "program": "our DFT code", "known_error": "In our tests on 74 crystals, 83 quadrupole couplings of various elements lay typically 10% from the measured ones, and within 25% four times in five, though small ones can be far off."}, "notes": ["The gradients are for atoms at rest. Vzz is the tensor's principal value of largest size. A coupling is the size of eQVzz/h, for the isotope's tabulated quadrupole moment Q (Stone, IAEA, INDC(NDS)-0833, 2021).", "Spin–orbit coupling is left out, which can move the gradients at and beside Hf. In our tests it moved some heavy elements' by next to nothing, and Bi's in Bi₂Se₃ by over half.", "The gradient at Pd is what is left of large parts that cancel. In our repeats of gradients over 0.3 × 10²¹ V/m² that passed our other checks, our DFT code's and VASP's sizes differed by over a quarter at 3 of 36 sites of Pd and 12 of 55 of Pt."], "caution": "Some of these results are doubtful; see the notes after them.", "structure": {"cell": {"a": 4.225, "c": 6.983}, "sites": [["Hf", "2a", 0, 0, 0], ["Ru", "2c", 0, 0.5, 0.25], ["Pd", "2d", 0, 0.5, 0.75], ["Ga", "2b", 0, 0, 0.5]], "relaxed_in": "r²SCAN", "starting_structure": "a calculated one from the Alexandria database"}, "values": {"sites": {"Hf": {"Vzz_1e21_V_per_m2": -1.94, "asymmetry": 0.0, "isotope": "177Hf", "quadrupole_coupling_size_MHz": 158, "highest_NQR_line_MHz": 33.8}, "Ru": {"Vzz_1e21_V_per_m2": 2.53, "asymmetry": 0.0, "isotope": "101Ru", "quadrupole_coupling_size_MHz": 28.1, "highest_NQR_line_MHz": 8.44}, "Pd": {"Vzz_1e21_V_per_m2": 3.34, "asymmetry": 0.0, "isotope": "105Pd", "quadrupole_coupling_size_MHz": 53.4, "highest_NQR_line_MHz": 16.0}, "Ga": {"Vzz_1e21_V_per_m2": 0.46, "asymmetry": 0.0, "Vzz_axis": "along c", "isotope": "69Ga", "quadrupole_coupling_size_MHz": 1.89, "highest_NQR_line_MHz": 0.944}}}, "ground_state": {"method": "r²SCAN", "program": "our DFT code", "energy_above_hull_meV_per_atom": 68, "magnetic_order": "none"}, "notes_on_the_results": {"notes": ["By Löwdin's projections, Ga's p orbital along the axis of Vzz holds 0.83 electrons, and the two across it 0.81 each on average. These counts move charge from anions to cations, so they compare only between sites with like neighbours, and to about 0.03 electron. In our tests an imbalance of under 0.2 electron followed the gradient poorly.", "At Hf, Ru and Pd, a coarser mesh of k-points may change the gradient by up to a quarter, or by 0.04 × 10²¹ V/m² where it is small."]}, "run_times": {"this_property": ["Our DFT code, r²SCAN single point with electric field gradients (4 atoms, 16,384 k-points): 26 s on 16 vCPUs (AMD EPYC).", "Our DFT code, r²SCAN single point with electric field gradients (4 atoms, 19×19×19 k-mesh): 50 s on 4 vCPUs (AMD EPYC).", "Our DFT code, r²SCAN single point (4 atoms, 3,456 k-points): 24 s on 4 vCPUs (AMD EPYC).", "Together these used 12 vCPU-minutes."]}}